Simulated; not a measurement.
{"formula": "Rb5AuF8", "space_group": "I-4", "property": "orbital make-up of the electronic states", "method": {"name": "r²SCAN, with Löwdin's projections of the states", "program": "our DFT code", "known_error": "In our tests on 61 crystals, our DFT code and VASP agreed within 0.05 eV on a centre and 1 point on a share nine times in ten, but another choice of orbitals often changes a share by 10 to 60% of itself, and typically moves a centre by 0.1 eV, or by 0.3 for an early metal's d and 0.7 for a metal's p."}, "notes": ["Our DFT code projects the states on free atoms' orbitals, made orthogonal by Löwdin's method, and our own script averages over energy, so counts and shares are approximate.", "A shell's centre is the mean energy of the middle 80% of its filled states, over all its element's atoms, and its marks are the means around their 10% and 90% points. Its count includes its share of the bonds, so a formally empty shell has one too.", "What a shell has below the lowest energy that is counted, as in the 2s bands of N, O and F, is left out, so its count can be short.", "Energies are from the valence-band top, and states are counted down to −12 eV, or −17 for Rb 4p. A shell may have gaps between its marks, so its centre is a mean and needn't be a level. Weight in a distant band can pull a mark far out, and the centre too.", "The shares of the highest filled and the lowest empty state are means over any states that are degenerate with them. Those within 0.3 eV can differ, since a flatter band nearby can outweigh that state.", "The rest of the states lies in shells that aren't named, such as most elements' outer s, or in no orbital, as between the atoms. Most metals' empty p shells aren't projected on, so their neighbours' counts and shares take in part of that weight.", "These states are calculated without spin–orbit coupling, which would split Au 5d and Rb 4p.", "The remaining notes are on the crystal's structure and ground state.", "In our tests on compounds of Rh, Ir, Pd, Pt or Au with oxygen or a halogen, the gap in r²SCAN was typically 30 to 50% narrower than HSE06's, which may itself be too wide."], "values": {"filled_shells": {"Rb 4p": {"electrons_per_atom": 6.0, "centre_eV": -7.69, "lower_mark_eV": -8.1, "upper_mark_eV": -7.4}, "Au 5d": {"electrons_per_atom": 8.6, "centre_eV": -3.54, "lower_mark_eV": -6.4, "upper_mark_eV": -1.2}, "F 2p": {"electrons_per_atom": 5.7, "centre_eV": -1.58, "lower_mark_eV": -5.0, "upper_mark_eV": -0.1}}, "shares_within_0.3_eV_of_the_valence_band_top_percent": {"F 2p": 96, "Au 5d": 1, "the rest": 4}, "shares_within_0.3_eV_of_the_conduction_band_bottom_percent": {"Au 5d": 49, "F 2p": 46, "the rest": 5}, "shares_of_the_highest_filled_state_percent": {"F 2p": 95, "the rest": 5}, "shares_of_the_lowest_empty_state_percent": {"Au 5d": 49, "F 2p": 45, "the rest": 7}}, "structure": {"cell": {"a": 8.106, "c": 8.699}, "sites": [["Rb", "2a", 0, 0, 0], ["Rb", "8g", 0.1323, 0.2811, 0.6059], ["Au", "2c", 0, 0.5, 0.25], ["F", "8g", 0.0275, 0.2624, 0.2578], ["F", "8g", 0.1081, 0.3121, 0.9181]], "relaxed_in": "r²SCAN", "starting_structure": "a calculated one from the Alexandria database"}, "ground_state": {"method": "r²SCAN", "program": "our DFT code", "energy_above_hull_meV_per_atom": 44, "magnetic_order": "none"}, "notes_on_the_results": {"notes": ["The highest energy at which Rb 4p holds most of the states is −7.27 eV, and the next band begins 0.45 eV above that."]}, "run_times": {"this_property": ["Our DFT code, r²SCAN single point with density of states (14 atoms, 5×5×5 k-mesh, 10×10×10 k-mesh for the density of states): 64 s on 16 vCPUs (Intel Xeon)."]}}